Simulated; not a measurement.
{"material": "amorphous Hf₇₁Y₂₉ oxide", "family": "amorphous high-κ oxides", "design": {"base": "Hf", "second": "Y", "second_percent": 29, "third": null, "third_percent": 0, "fourth": null, "fourth_percent": 0, "nitrogen": 0}, "nominal_atomic_percent": {"Hf": 24.87, "O": 64.97, "Y": 10.16}, "method": "One cell of this glass, which learned potentials quenched from the melt and DFT then relaxed. One cell's values scatter about the glass's. Springs kept the hot anions from pairing. So fast a quench leaves more disorder than a real glass has, and the composition may really crystallise or unmix. VASP then calculated the cells in r²SCAN+rVV10 at one k-point, without spin. A cell counts as relaxed if no force is over 0.15 eV/Å. A learned potential proposes how the ions follow a strain or a field, and directions in which it slides are pinned. That can leave one cell's modulus a fifth too high. The moduli are Voigt's averages, an upper bound. Neighbours are counted within 1.32 times the cation's usual distance to its three nearest anions, and their means are over the cations. The mean bond length averages each kind of bond's median. The formation energy is from the elements' crystals and molecules, whose runs had their own cutoff and k-meshes, with no correction. The electrons' responses are plain r²SCAN's. The spectrum is of independent electrons on a finer mesh, with the empty bands raised by HSE06's shift. Tauc's line is fitted where α is 30,000 to 200,000 per cm, and no gap is given where it ends well below the cells' lowest transitions. The index is at 633 nm, from ε∞ in a finite field, with that spectrum's dispersion.", "check_against_measurements": {"summary": "Against measurements on dense films and bulk glasses of oxides and oxynitrides, this method's mean error, and its root-mean-square error in a change, were: density 1% low and 5% (45 cases); Young's modulus 18% low and 21% (29 cases); index 1% high and 3% (34 cases); dielectric constant κ 3% low and 37% (76 cases); Tauc gap 13% low and 23% (31 cases, and 1 with no value). Over amorphous materials of all sorts, they were 1% high and 2% for 50 bond lengths, and 1% high and 13% for 53 coordination numbers. No formation energy or thermal conductivity was compared.", "properties": {"density": {"bar": "met", "least_change_taken_as_resolved": "12%"}, "Young's modulus": {"bar": "missed, with an error in a change of 21% (23% among films), against a bar of 11% and 64% for predicting no change", "least_change_taken_as_resolved": "26%"}, "refractive index": {"bar": "missed, with an error in a change of 4.1% among films, against a bar of 3.5% and 19% for predicting no change", "least_change_taken_as_resolved": "7%"}, "dielectric constant κ": {"bar": "missed, with an error in a change of 37% (45% among films), against a bar of 15% and 90% for predicting no change", "least_change_taken_as_resolved": "57%"}, "Tauc gap": {"bar": "missed, with an error in a change of 23%, against a bar of 9% and 39% for predicting no change", "least_change_taken_as_resolved": "26%"}, "mean bond length": {"bar": "missed, with an error in a change of 2.7% among films, against a bar of 2% and 22% for predicting no change", "least_change_taken_as_resolved": "4%"}, "mean coordination number": {"bar": "missed, with an error in a change of 13% (15% among films), against a bar of 10% and 69% for predicting no change", "least_change_taken_as_resolved": "17%"}}}, "atoms_in_the_cell": {"Hf": 24, "O": 63, "Y": 10}, "density_g_per_cm3": 8.217, "youngs_modulus_gpa": 152.127, "mean_coordination": 6.324, "mean_bond_length_angstrom": 2.17, "formation_energy_ev_per_atom": -3.788, "static_dielectric_constant": 20.375, "refractive_index": 2.054, "tauc_gap_ev": 5.561, "bulk_modulus_gpa": 140.624, "shear_modulus_gpa": 57.637, "electronic_dielectric_constant": 4.098, "hse06_gap_between_levels_at_gamma_ev": 5.051, "failures": [], "structure_from_the_learned_potential": {"cubic_cell_side_angstrom": 10.782, "positions_angstrom": {"Hf": [[4.22, 1.548, 5.135], [8.013, 9.919, 9.276], [4.2, 2.226, 1.296], [7.294, 0.963, 6.069], [2.08, 6.58, 8.241], [9.662, 2.373, 8.245], [10.242, 2.031, 4.283], [1.282, 10.367, 9.384], [9.364, 9.63, 3.728], [2.55, 9.735, 5.61], [4.342, 9.341, 0.558], [6.955, 6.159, 3.318], [1.184, 4.298, 2.808], [1.459, 4.018, 6.16], [6.051, 9.374, 3.891], [4.9, 0.217, 8.508], [8.724, 7.963, 1.07], [10.106, 9.872, 6.839], [9.332, 4.554, 1.133], [4.591, 7.258, 6.122], [4.334, 5.298, 0.591], [7.843, 7.631, 6.122], [1.769, 10.394, 2.429], [1.507, 3.621, 9.861]], "O": [[2.181, 5.267, 4.627], [4.298, 8.95, 4.87], [5.158, 5.292, 5.937], [10.061, 6.599, 0.191], [2.523, 7.742, 6.331], [9.838, 8.285, 5.406], [8.148, 6.069, 1.788], [8.679, 8.638, 7.685], [3.337, 3.194, 10.521], [1.28, 2.952, 4.329], [8.567, 1.323, 9.707], [6.78, 0.058, 7.802], [1.391, 8.134, 9.291], [0.843, 1.72, 9.279], [0.823, 10.405, 0.509], [5.551, 9.476, 2.053], [3.328, 3.141, 5.953], [6.614, 4.257, 3.82], [10.534, 4.154, 8.897], [8.271, 4.688, 10.233], [5.971, 0.563, 4.441], [5.846, 9.588, 9.78], [2.676, 8.713, 1.555], [7.936, 3.211, 7.823], [4.578, 2.443, 3.332], [7.905, 7.762, 9.97], [9.944, 3.799, 3.093], [3.332, 0.427, 1.469], [2.359, 4.313, 8.032], [5.054, 6.102, 2.531], [10.308, 8.767, 2.149], [6.219, 7.464, 4.744], [7.645, 6.091, 7.467], [5.609, 3.853, 1.178], [10.112, 10.096, 8.957], [3.337, 10.304, 9.633], [7.809, 8.363, 2.968], [10.395, 0.087, 5.002], [8.602, 0.545, 2.951], [0.71, 6.204, 2.645], [5.427, 4.964, 9.614], [1.288, 10.118, 7.189], [2.254, 5.713, 10.258], [0.666, 5.918, 6.847], [4.584, 7.328, 0.087], [0.495, 3.859, 0.839], [5.841, 2.438, 6.214], [8.33, 6.034, 4.899], [4.034, 6.535, 7.989], [3.062, 4.267, 2.037], [7.739, 9.753, 5.246], [2.769, 0.44, 4.232], [0.369, 1.081, 2.627], [5.146, 2.088, 8.917], [5.972, 8.16, 7.162], [8.429, 9.888, 0.47], [8.265, 2.359, 4.906], [10.598, 2.867, 6.354], [5.923, 1.391, 0.923], [3.945, 0.191, 6.707], [1.428, 9.037, 4.075], [9.099, 0.778, 7.05], [8.392, 2.779, 1.222]], "Y": [[0.824, 7.042, 4.746], [1.254, 7.338, 0.726], [4.549, 3.938, 7.788], [9.656, 0.844, 0.906], [6.879, 2.965, 10.193], [4.301, 4.546, 3.921], [6.962, 2.216, 2.833], [7.433, 4.277, 5.949], [5.959, 7.123, 9.138], [9.274, 6.029, 8.919]]}}, "structure_relaxed_by_dft": {"cubic_cell_side_angstrom": 10.769, "positions_angstrom": {"Hf": [[4.208, 1.546, 5.124], [8.003, 9.919, 9.273], [4.194, 2.22, 1.292], [7.284, 0.981, 6.071], [2.078, 6.568, 8.215], [9.654, 2.373, 8.236], [10.23, 2.022, 4.284], [1.28, 10.344, 9.373], [9.353, 9.624, 3.735], [2.541, 9.717, 5.605], [4.339, 9.334, 0.557], [6.946, 6.163, 3.313], [1.186, 4.274, 2.8], [1.45, 4.014, 6.145], [6.038, 9.367, 3.897], [4.892, 0.2, 8.493], [8.722, 7.96, 1.077], [10.099, 9.863, 6.84], [9.328, 4.558, 1.129], [4.584, 7.253, 6.12], [4.324, 5.28, 0.577], [7.831, 7.632, 6.122], [1.772, 10.368, 2.434], [1.503, 3.617, 9.835]], "O": [[2.162, 5.255, 4.609], [4.286, 8.927, 4.865], [5.158, 5.294, 5.921], [10.053, 6.594, 0.194], [2.509, 7.729, 6.342], [9.818, 8.282, 5.41], [8.135, 6.062, 1.776], [8.66, 8.633, 7.687], [3.336, 3.204, 10.504], [1.288, 2.936, 4.324], [8.557, 1.322, 9.693], [6.773, 0.072, 7.798], [1.382, 8.119, 9.274], [0.835, 1.714, 9.261], [0.824, 10.376, 0.51], [5.544, 9.46, 2.059], [3.317, 3.142, 5.946], [6.61, 4.258, 3.809], [10.526, 4.159, 8.876], [8.279, 4.684, 10.206], [5.96, 0.567, 4.445], [5.845, 9.576, 9.776], [2.68, 8.693, 1.566], [7.913, 3.187, 7.804], [4.562, 2.438, 3.325], [7.9, 7.756, 9.968], [9.935, 3.782, 3.089], [3.337, 0.415, 1.468], [2.355, 4.318, 8.015], [5.046, 6.101, 2.526], [10.302, 8.755, 2.161], [6.215, 7.459, 4.747], [7.63, 6.089, 7.461], [5.605, 3.84, 1.186], [10.1, 10.085, 8.952], [3.332, 10.286, 9.628], [7.794, 8.358, 2.965], [10.396, 0.086, 5.008], [8.622, 0.568, 2.963], [0.689, 6.18, 2.623], [5.423, 4.949, 9.605], [1.294, 10.12, 7.188], [2.252, 5.703, 10.238], [0.641, 5.907, 6.827], [4.57, 7.315, 0.087], [0.497, 3.841, 0.831], [5.826, 2.458, 6.191], [8.335, 6.047, 4.885], [4.035, 6.52, 7.98], [3.062, 4.251, 2.029], [7.731, 9.748, 5.241], [2.765, 0.426, 4.225], [0.387, 1.085, 2.622], [5.131, 2.074, 8.897], [5.958, 8.17, 7.164], [8.442, 9.882, 0.476], [8.257, 2.359, 4.907], [10.578, 2.856, 6.345], [5.914, 1.376, 0.915], [3.938, 0.179, 6.694], [1.415, 9.011, 4.073], [9.089, 0.774, 7.05], [8.378, 2.787, 1.216]], "Y": [[0.781, 7.022, 4.717], [1.263, 7.329, 0.722], [4.55, 3.925, 7.775], [9.661, 0.859, 0.904], [6.87, 2.966, 10.175], [4.298, 4.544, 3.92], [6.954, 2.224, 2.825], [7.429, 4.278, 5.939], [5.963, 7.105, 9.13], [9.277, 6.055, 8.909]]}}, "run_times": ["melt and quench on the learned potential PET-MAD-S 1.6 (with VASP's single points, to correct its pressure), 5 runs (97 to 100 atoms): 4,051 to 10,720 s each on 4 vCPUs (AMD EPYC, Intel Xeon).", "r²SCAN+rVV10 relaxation in VASP, 6 runs (97 to 100 atoms): 378 to 1,095 s each on 16 vCPUs (AMD EPYC, Intel Xeon).", "r²SCAN response to a field in VASP, 4 runs (97 to 100 atoms): 958 to 2,003 s each on 16 vCPUs (AMD EPYC, Intel Xeon).", "r²SCAN+rVV10 force constants in VASP, 4 runs (97 to 100 atoms): 300 to 747 s each on 16 vCPUs (AMD EPYC).", "r²SCAN+rVV10 elastic constants in VASP, 6 runs (97 to 100 atoms): 852 to 1,423 s each on 16 vCPUs (AMD EPYC, Intel Xeon).", "HSE06 levels in VASP, 4 runs (97 to 100 atoms): 269 to 368 s each on 16 vCPUs (AMD EPYC).", "r²SCAN optical spectrum in VASP, 4 runs (97 to 100 atoms): 482 to 934 s each on 16 vCPUs (AMD EPYC, Intel Xeon).", "melt and quench on the learned potential PET-MAD-S 1.6 (97 atoms): 6,568 s on 4 vCPUs (AMD EPYC)."]}